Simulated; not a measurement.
{"formula": "MnCo", "space_group": "Pm-3m", "property": "Bader charges", "method": {"name": "r²SCAN, with Bader's analysis of the density", "program": "our DFT code", "known_error": "In our tests on over 100 crystals, our DFT code's and VASP's mean charges of an element differed by 0.01 e in the median, and by about 0.3 e at most, in perchlorates, where our DFT code's match a calculation with all the electrons."}, "notes": ["A Bader charge is not an oxidation state: in a salt it's usually smaller, and in an alloy it also counts how the atoms share the space.", "Our own script averages the atoms' charges, and gives any maximum of the density on a bond between two like atoms of a non-metal or metalloid to those atoms.", "Electrons between the atoms, as in an electride, count as an atom's unless the density has a maximum there.", "The remaining notes are on the crystal's structure and ground state.", "r²SCAN puts the magnetic metals Cr, Fe and Co too low in energy beside many of their compounds, so one that has been made can seem unstable, most of all where that element is among its competing phases.", "r²SCAN can give a metal moments that are too large, or that the real one lacks, and can choose the wrong order.", "r²SCAN's large moments on Mn made several metals' volumes over 5% too large in our tests."], "caution": "The crystal's structure or ground state is in some doubt; see the notes after the results.", "values": {"mean_charges_e": {"Mn": 0.48, "Co": -0.48}, "mean_basin_volumes_Å3": {"Mn": 10.5, "Co": 12.4}}, "structure": {"cell": {"a": 2.841}, "sites": [["Mn", "1a", 0, 0, 0], ["Co", "1b", 0.5, 0.5, 0.5]], "relaxed_in": "r²SCAN", "starting_structure": "a calculated one from the Alexandria database"}, "ground_state": {"method": "r²SCAN", "program": "our DFT code", "energy_above_hull_meV_per_atom": 71, "magnetic_order": "ferromagnetic"}, "notes_on_the_results": {"notes": ["The remaining notes are on the crystal's structure and ground state.", "The crystal's relaxation moved far from the starting structure.", "The crystal's relaxation began in space group P4/mmm with 2 atoms in the primitive cell, and ended within 0.03 Å of the higher symmetry of space group Pm-3m."]}, "run_times": {"this_property": ["Our DFT code, r²SCAN single point with Bader charges (2 atoms, 9,248 k-points, spin-polarised): 54 s on 4 vCPUs (Intel Xeon)."]}}